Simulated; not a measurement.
{"formula": "Nb4AuSnB2", "space_group": "P-6m2", "property": "Mössbauer parameters", "of": {"nucleus": "197Au"}, "method": {"name": "r²SCAN", "program": "dft", "known_error": "Those of linear gold(I) were 11 to 38% too small, and those of square-planar gold(III) up to 1.9 mm/s off, most of all where the measured one is near zero."}, "notes": ["Spin–orbit coupling is left out, which can move the gradients at and beside Au and Sn. In our tests it moved some heavy elements' by next to nothing, and Bi's in Bi₂Se₃ by over half.", "The line was fitted to shifts from −1.47 to +2.45 mm/s, so one outside that range may be further off."], "values": {"sites": {"Au": {"isomer_shift_mm_per_s": null, "quadrupole_splitting_mm_per_s": -3.72, "Vzz_1e21_V_per_m2": -35.1, "asymmetry": 0, "Vzz_axis": "along c"}}}, "structure": {"cell": {"a": 3.248, "c": 13.959}, "sites": [["Nb", "2g", 0, 0, 0.3346], ["Nb", "2h", "1/3", "2/3", 0.1561], ["Au", "1a", 0, 0, 0], ["Sn", "1d", "1/3", "2/3", 0.5], ["B", "2i", "2/3", "1/3", 0.2443]], "relaxed_in": "r²SCAN", "starting_structure": "a calculated one from the Open Quantum Materials Database"}, "ground_state": {"method": "r²SCAN", "program": "dft", "energy_above_hull_meV_per_atom": 99, "magnetic_order": "none"}, "notes_on_the_results": {"notes": ["The parameters are for atoms at rest. Velocities are for the γ ray of 77.3 keV. The splitting has the sign of eQVzz, for the ground level's tabulated quadrupole moment Q of +547 mb (Stone, IAEA, INDC(NDS)-0833, 2021).", "At Au the isomer shift comes out as +5.53 mm/s.", "By Löwdin's projections in the DFT code, Au's d orbitals hold 9.55 electrons, and dxy + dx²−y² − (dxz + dyz)/2 − dz² is +0.07, with z along the axis of Vzz. These counts move charge from anions to cations, so they compare only between sites with like neighbours, and to about 0.03 electron. A positive imbalance makes Vzz more positive, but uneven p orbitals, which aren't counted, often outweigh it.", "The isomer shift is against a source in Pt, from the density at the nucleus by a straight line that is fitted to the measured shifts of 12 sites. It misses those by nearly a fifth of their range, so the shift isn't given as a value."]}, "run_times": {"this_property": ["r²SCAN single point with electric field gradients (8 atoms, 3,750 k-points): 1.9 min on 4 vCPUs (Intel Xeon).", "r²SCAN single point with electric field gradients on a coarser k-mesh as a check (8 atoms, 2,000 k-points): 67 s on 4 vCPUs (Intel Xeon).", "r²SCAN single point (8 atoms, 900 k-points): 34 s on 4 vCPUs (Intel Xeon).", "Together these used 14 vCPU-minutes."]}}